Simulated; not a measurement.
{"formula": "Cs2CeHo2Se6", "space_group": "C2/m", "property": "effective masses", "method": {"name": "r²SCAN+rVV10 without spin–orbit coupling or phonons, as the bare bands' conductivity masses, averaged over each edge's carriers at 300 K", "program": "Our DFT code and BoltzTraP2 26.3.1"}, "notes": ["A carrier's mass is the harmonic mean over directions.", "The distance to the next band is the least at one k-point, among the states within 0.1 eV of the edge.", "A density-of-states mass gives the effective density of states at 300 K, and can lie under the conductivity mass where a band isn't parabolic.", "Real 4f levels, which are left out, can lie within the gap, and then take the place of a band edge.", "Values are capped at 50 mₑ. A heavier mass is only rough, and the interpolation's noise can make it far too light.", "Coordinates of k are in the reciprocal axes of the conventional cell.", "The remaining notes are on the crystal's structure and ground state.", "Ho is calculated as trivalent, with its 4f electrons held in the core, so their moment and levels are left out. Its PAW file is pslibrary's, regenerated with an added f projector that was set by agreement with VASP.", "r²SCAN leaves the 4f electron of trivalent Ce at the Fermi level, which can make an insulator a metal. A partly filled 4f shell has several states in r²SCAN, and a calculation can end in one that is up to 0.1 eV per atom above the lowest.", "The gap in r²SCAN+rVV10 is typically 20 to 30% too narrow, by our tests."], "caution": "Some of these results are doubtful; see the notes after them.", "values": {"electron_mass_mₑ": "over 50", "electron_masses_by_direction_mₑ": {"along a": "over 50", "along b": "over 50", "normal to the ab plane": "over 50"}, "electron_density_of_states_mass_mₑ": 33, "effective_density_of_conduction_states_at_300_K_per_cm3": 4.7e+21, "conduction_bottom_at": "zone-boundary point k = (0.5, 0.5, −0.5)", "distance_to_the_next_conduction_band_eV": 0.16, "hole_mass_mₑ": 1.3, "hole_masses_by_direction_mₑ": {"along a": 0.82, "along b": 0.98, "normal to the ab plane": 38}, "hole_density_of_states_mass_mₑ": 2.9, "effective_density_of_valence_states_at_300_K_per_cm3": 1.3e+20, "valence_top_at": "Γ", "distance_to_the_next_valence_band_eV": 0.01}, "structure": {"cell": {"a": 7.172, "b": 12.447, "c": 8.805, "beta": 105.91}, "sites": [["Cs", "4g", 0, 0.1673, 0], ["Ce", "2c", 0, 0, 0.5], ["Ho", "4h", 0, 0.3332, 0.5], ["Se", "4i", 0.273, 0, 0.3166], ["Se", "8j", 0.2288, 0.1667, 0.6835]], "relaxed_in": "r²SCAN+rVV10", "starting_structure": "a calculated one from the Alexandria database"}, "ground_state": {"method": "r²SCAN+rVV10", "program": "our DFT code", "energy_above_hull_meV_per_atom": 20, "magnetic_order_without_the_4f_moments_of_Ho": "none"}, "notes_on_the_results": {"notes": ["The conduction band comes within 0.02 eV of its bottom at Γ too.", "Electrons, whose edge lies at the zone-boundary point k = (0.5, 0.5, −0.5): 2700 mₑ along a, 3200 along b and 64000 normal to the ab plane, with a harmonic mean of 4300. Their band comes within 0.02 eV of that edge at Γ, where the gap counts as direct. Their density-of-states mass, with all bands and valleys, is 32.9 mₑ. At the edge's own wavevector, the next band lies 0.17 eV higher. Among the states within 0.1 eV of the edge, that vertical distance falls to about 0.16 eV.", "HSE06 puts a band edge in another valley, so the masses may differ from these.", "The gap of these bands, 1.13 eV, is well under HSE06's, 2.07, so their edges may be other states than the real ones, or have other shapes.", "The conduction band may be cerium's 4f, which r²SCAN misplaces.", "The remaining notes are on the crystal's structure and ground state.", "Its Ce comes out tetravalent, with no moment, which is doubtful in a compound without N, O, F or Cl: in our tests Ce was trivalent in all 30 such compounds that had a gap and a measured structure, though most of their formulas ask for that. So the real crystal, if it exists, may have moments on Ce, and then a narrower gap or none, whatever the method's usual error."], "on_the_method": {"known_error": "We have no test on bands as narrow as its electrons', whose masses depend strongly on the functional, and whose real carriers often hop as small polarons."}}, "run_times": {"this_property": ["Our DFT code, r²SCAN+rVV10 single point with band energies, 5 runs (11 atoms, 30 k-points): from 12 s (bands at 55 k-points) to 43 s (bands at 320 k-points) on 16 vCPUs (Intel Xeon), summing to 2.6 min.", "BoltzTraP2, band interpolation and Boltzmann transport (11 atoms, 12 bands, 583 irreducible k-points): 8 s on 4 vCPUs (AMD EPYC).", "Together these used 42 vCPU-minutes."]}}